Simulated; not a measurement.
{"formula": "Na3MnTi2Se6", "space_group": "P-1", "property": "electric field gradients and quadrupole couplings", "method": {"name": "r²SCAN", "program": "dft", "known_error": "In our tests on 74 crystals, none a known magnet or with a U, 83 quadrupole couplings lay typically 10% from the measured ones, but small ones can be far off, and in four salts with nearly degenerate d orbitals Fe's Mössbauer splittings were mostly 1.6 to 3 times too large."}, "notes": ["The gradients are for atoms at rest. Vzz is the tensor's principal value of largest size. A coupling is the size of eQVzz/h, for the isotope's tabulated quadrupole moment Q (Stone, IAEA, INDC(NDS)-0833, 2021). A site's number counts its element's sites in the structure's order.", "The gradients are those of the magnetic state, whose order, uneven filling of the orbitals or slight distortion can give a site a gradient or an asymmetry that the structure's symmetry forbids. Where it makes a site's atoms differ, the largest is given. An NQR line leaves out the hyperfine field of that order, which would split it.", "The remaining notes are on the crystal's structure and ground state.", "r²SCAN can choose the wrong magnetic order, or give one to a crystal that really has none."], "caution": "Some of these results are doubtful; see the notes after them.", "structure": {"cell": {"a": 6.596, "b": 6.599, "c": 7.196, "alpha": 81.4, "beta": 72.17, "gamma": 60.42}, "sites": [["Na", "1a", 0, 0, 0], ["Na", "2i", 0.3499, 0.3207, 0.9982], ["Mn", "1f", 0.5, 0, 0.5], ["Ti", "2i", 0.1545, 0.6518, 0.4991], ["Se", "2i", 0.0804, 0.3452, 0.7256], ["Se", "2i", 0.2253, 0.0016, 0.2942], ["Se", "2i", 0.4314, 0.6576, 0.7063]], "relaxed_in": "r²SCAN", "starting_structure": "a calculated one from the Alexandria database"}, "values": {"sites": {"Na1": {"Vzz_1e21_V_per_m2": -0.42, "asymmetry": 0.44, "Vzz_axis": "at 62° to its shortest bond (to Se)", "isotope": "23Na", "quadrupole_coupling_size_MHz": 1.05, "highest_NQR_line_MHz": 0.542}, "Na2": {"Vzz_1e21_V_per_m2": -0.33, "asymmetry": 0.37, "Vzz_axis": "at 41° to its shortest bond (to Se)", "isotope": "23Na", "quadrupole_coupling_size_MHz": 0.823, "highest_NQR_line_MHz": 0.421}, "Mn": {"Vzz_1e21_V_per_m2": 2.36, "asymmetry": 0.18, "isotope": "55Mn", "quadrupole_coupling_size_MHz": 18.9, "highest_NQR_line_MHz": 5.62}, "Ti": {"Vzz_1e21_V_per_m2": 2.43, "asymmetry": 0.84, "isotope": "49Ti", "quadrupole_coupling_size_MHz": 14.5, "highest_NQR_line_MHz": 2.87}, "Se1": {"Vzz_1e21_V_per_m2": -1.87, "asymmetry": 0.16}, "Se2": {"Vzz_1e21_V_per_m2": -1.53, "asymmetry": 0.43}, "Se3": {"Vzz_1e21_V_per_m2": -1.6, "asymmetry": 0.25}}}, "ground_state": {"method": "r²SCAN", "program": "dft", "energy_above_hull_meV_per_atom": 3, "magnetic_order": "ferromagnetic", "kind_of_order_is_decided_in_this_method": false}, "notes_on_the_results": {"notes": ["Where the asymmetry is near 1, Vzz's sign and axis say little.", "The remaining notes are on the crystal's structure and ground state.", "The crystal's relaxation began in space group C2/m with 12 atoms in the primitive cell, and didn't keep that symmetry.", "The magnetic order is undecided, since the lowest states are too close to rank with confidence.", "The gap depends on the order: in r²SCAN and on the same k-points, another state, with opposed spins and no net moment, has a gap that is 0.12 eV wider.", "Without a U, the gap in r²SCAN of a compound with moments on an open d shell can be several times too narrow."]}, "run_times": {"this_property": ["r²SCAN single point with electric field gradients (24 atoms, 90 k-points, spin-polarised): 43 s on 16 vCPUs (AMD EPYC)."]}}